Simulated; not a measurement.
{"formula": "Sr2IrPd3As4", "space_group": "P-4m2", "property": "electric field gradients and quadrupole couplings", "method": {"name": "r²SCAN", "program": "dft", "known_error": "These runs use the DFT code's usual PAW data, as the ground state did."}, "notes": ["The gradients are for atoms at rest. Vzz is the tensor's principal value of largest size. A coupling is the size of eQVzz/h, for the isotope's tabulated quadrupole moment Q (Stone, IAEA, INDC(NDS)-0833, 2021). A site's number counts its element's sites in the structure's order.", "Spin–orbit coupling is left out, which can move the gradients at and beside Ir. In our tests it moved some heavy elements' by next to nothing, and Bi's in Bi₂Se₃ by over half.", "The gradients are those of the magnetic state, whose order, uneven filling of the orbitals or slight distortion can give a site a gradient or an asymmetry that the structure's symmetry forbids. Where it makes a site's atoms differ, the largest is given. An NQR line leaves out the hyperfine field of that order, which would split it."], "caution": "Some of these results are doubtful; see the notes after them.", "values": {"sites": {"Sr": {"Vzz_1e21_V_per_m2": 0.91, "asymmetry": 0.23, "isotope": "87Sr", "quadrupole_coupling_size_MHz": 6.72, "highest_NQR_line_MHz": 1.12}, "Ir": {"Vzz_1e21_V_per_m2": -5.52, "asymmetry": 0.0, "Vzz_axis": "along c", "isotope": "191Ir", "quadrupole_coupling_size_MHz": 109, "highest_NQR_line_MHz": 54.4}, "Pd1": {"Vzz_1e21_V_per_m2": null}, "Pd2": {"Vzz_1e21_V_per_m2": null}, "As1": {"Vzz_1e21_V_per_m2": -13.3, "asymmetry": 0.0, "isotope": "75As", "quadrupole_coupling_size_MHz": 100, "highest_NQR_line_MHz": 50.1}, "As2": {"Vzz_1e21_V_per_m2": -13.5, "asymmetry": 0.0, "isotope": "75As", "quadrupole_coupling_size_MHz": 102, "highest_NQR_line_MHz": 50.8}, "As3": {"Vzz_1e21_V_per_m2": 0.8, "asymmetry": 0.11, "isotope": "75As", "quadrupole_coupling_size_MHz": 6.02, "highest_NQR_line_MHz": 3.02}}}, "structure": {"cell": {"a": 4.424, "c": 10.078}, "sites": [["Sr", "2g", 0, 0.5, 0.2546], ["Ir", "1a", 0, 0, 0], ["Pd", "1b", 0.5, 0.5, 0], ["Pd", "2g", 0, 0.5, 0.6249], ["As", "1c", 0.5, 0.5, 0.5], ["As", "1d", 0, 0, 0.5], ["As", "2g", 0, 0.5, 0.8755]], "relaxed_in": "r²SCAN", "starting_structure": "a calculated one from the Alexandria database"}, "ground_state": {"method": "r²SCAN", "program": "dft", "energy_above_hull_meV_per_atom": 96, "magnetic_order": "ferromagnetic", "kind_of_order_is_decided_in_this_method": false}, "notes_on_the_results": {"notes": ["In 10²¹ V/m², Vzz comes out as +5.01 (asymmetry 0.00) at Pd1 and +0.59 (asymmetry 0.69) at Pd2. That isn't given as a value, since it's what is left of large parts that cancel, on which our codes have disagreed.", "By Löwdin's projections in the DFT code, Ir's d orbitals hold 8.13 electrons, and dxy + dx²−y² − (dxz + dyz)/2 − dz² is −0.21, with z along the axis of Vzz. These counts move charge from anions to cations, so they compare only between sites with like neighbours, and to about 0.03 electron. A positive imbalance makes Vzz more positive, but uneven p orbitals, which aren't counted, often outweigh it.", "The gradient at Ir is less sure than the known error says.", "At Sr, As1, As2 and As3, a coarser mesh of k-points may change the gradient by up to a quarter, or by 0.04 × 10²¹ V/m² where it is small.", "The remaining notes are on the crystal's structure and ground state.", "The magnetic order is undecided, since the lowest states are too close to rank with confidence. DFT often gives a metal weak moments that the real one lacks, so this one's may not be real.", "The moments vanish in a run with spin–orbit coupling, so the magnetic order that is given may exist only without it."]}, "run_times": {"this_property": ["r²SCAN single point with electric field gradients (10 atoms, 2,028 k-points, spin-polarised): 3.4 min on 16 vCPUs (Intel Xeon).", "r²SCAN single point with electric field gradients on a coarser k-mesh as a check (10 atoms, 968 k-points, spin-polarised): 3.1 min on 4 vCPUs (Intel Xeon).", "r²SCAN single point (10 atoms, 432 k-points, spin-polarised): 1.9 min on 4 vCPUs (AMD EPYC).", "Together these used 74 vCPU-minutes."]}}